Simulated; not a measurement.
{"material": "amorphous Ti₆₃Al₂₄La₁₃ oxide", "nominal_atomic_percent": {"Al": 8.53, "La": 4.62, "O": 64.48, "Ti": 22.38}, "how_its_cells_were_made": "The learned potential PET-MAD-S 1.6 cooled 6 melts of about 101 atoms (starting temperature 3000 to 3600 K) at 65 to 79 K/ps, with its pressure corrected to DFT's, to 45% of their starting temperature, and then to 300 K in a few ps. VASP, in r²SCAN+rVV10 without spin, then relaxed each glass's atoms and volume at 0 K. Springs kept the hot anions from pairing. So fast a quench leaves more disorder than a real glass has, and the composition may really crystallise or unmix.", "cell": "Number 4 of 6. One cell's values scatter about the glass's.", "atoms_in_the_cell": {"Al": 8, "La": 4, "O": 64, "Ti": 23}, "structure": {"method": "A learned potential's quench, last relaxed in r²SCAN+rVV10 by our DFT code.", "cubic_cell_side_angstrom": 10.511, "positions_angstrom": {"Al": [[10.18, 3.89, 5.51], [1.94, 10.1, 8.85], [9.19, 8.1, 9.74], [4.03, 4.32, 1.91], [3.46, 2.16, 4.79], [0.09, 8.57, 6.61], [7.64, 0.69, 9.84], [5.09, 2.41, 0.22]], "La": [[6.29, 2.99, 6.95], [10.3, 3.09, 8.7], [6.69, 5.78, 10.44], [9.45, 0.65, 3.94]], "O": [[6.6, 0.37, 2.91], [10.38, 8.07, 8.34], [3.72, 1.4, 0.69], [1.58, 9.57, 7.12], [6.8, 1.98, 0.31], [6.25, 10.01, 9.73], [1.63, 10.29, 0.15], [0.23, 6.54, 2.57], [10.3, 3.81, 1.37], [2.22, 6.49, 0.36], [9.28, 1.58, 0.13], [2.1, 3.77, 7.59], [4.0, 5.27, 8.04], [0.71, 1.27, 1.86], [1.67, 9.23, 2.38], [6.47, 3.63, 4.6], [7.93, 1.42, 8.21], [0.05, 2.87, 4.02], [5.12, 2.92, 2.2], [9.13, 4.47, 6.95], [1.83, 6.56, 7.31], [8.29, 7.48, 0.81], [4.63, 8.59, 7.54], [2.65, 2.0, 3.23], [1.0, 5.15, 5.31], [5.82, 8.23, 3.74], [6.85, 7.41, 6.67], [9.2, 5.0, 4.39], [6.81, 6.19, 4.38], [4.51, 4.2, 0.19], [8.27, 6.83, 8.91], [0.95, 1.03, 8.44], [7.13, 9.66, 5.21], [9.55, 10.05, 6.35], [3.53, 3.83, 5.27], [3.67, 0.03, 8.72], [4.73, 2.61, 8.85], [9.27, 7.2, 6.06], [4.3, 6.32, 5.82], [0.14, 8.28, 0.37], [5.3, 7.23, 9.36], [8.28, 4.02, 9.92], [3.81, 10.21, 3.0], [2.28, 4.37, 2.17], [2.4, 8.4, 9.33], [5.08, 1.44, 4.66], [5.85, 0.52, 7.01], [0.2, 5.55, 9.61], [8.94, 7.91, 3.73], [1.89, 3.66, 10.16], [3.12, 7.46, 3.64], [7.6, 4.77, 1.81], [3.88, 9.51, 5.27], [0.91, 8.02, 5.04], [8.9, 9.85, 9.81], [2.96, 1.33, 6.3], [4.88, 5.65, 2.57], [7.92, 1.64, 5.57], [8.09, 2.58, 2.87], [0.06, 2.36, 6.39], [3.96, 8.91, 0.73], [9.41, 9.85, 2.01], [1.17, 0.1, 4.72], [6.55, 5.23, 7.74]], "Ti": [[7.49, 7.88, 4.94], [5.38, 10.04, 3.95], [2.27, 8.33, 0.79], [1.14, 0.85, 6.51], [2.36, 9.11, 4.16], [1.07, 2.94, 2.61], [6.3, 2.16, 3.34], [8.44, 3.18, 0.97], [8.19, 6.08, 7.3], [10.48, 6.54, 4.41], [1.27, 6.95, 8.9], [3.4, 3.84, 8.99], [7.83, 0.3, 6.69], [7.57, 4.71, 3.64], [1.12, 5.01, 0.63], [9.56, 7.92, 1.96], [4.78, 9.07, 9.53], [4.72, 6.73, 4.0], [2.65, 0.58, 1.8], [4.21, 10.34, 6.94], [2.71, 5.04, 6.39], [5.2, 6.8, 7.47], [10.27, 0.01, 0.55]]}}, "density": {"method": "The volume that VASP's r²SCAN+rVV10 gave after the learned potential's quench.", "known_error": "It was 4% from the measured density (root mean square) in 45 oxide glasses and dense films.", "g_per_cm3": 4.14}, "thermal_conductivity": {"method": "Calculated by the harmonic theory of Allen and Feldman, in r²SCAN+rVV10 without spin, by our plane-wave PAW DFT code. That relaxed the cell's atoms again at its volume, to 0.003 eV/Å, and found its force constants by perturbation theory, at 500 eV and Γ. They were interpolated to 4×4×4 wavevectors, with the long-ranged forces of the Born charges. A mode's diffusivity sums its couplings to the others by the heat flux, and we gave that sum's delta function a Gaussian's standard deviation of 1.3 meV, which is four spacings of the lower half of the modes. The modes have Bose–Einstein statistics, and the structure is frozen at every temperature. Anharmonicity, the long free paths of sound waves, any electrons' heat and a film's interfaces are left out.", "known_error": "It usually reads low, and it failed its check on films. For about 55 bulk oxide glasses at room temperature, it gave a median 0.8 of the measured value, and 0.65 to 1.1 for eight in ten. About a quarter of those were measured as diffusivities, which we multiplied by our own heat capacities. For 19 oxide and nitride films the median was 0.8 too, but that range was 0.5 to 1.6, and it predicted the changes between one laboratory's films no better than assuming none. In–Zn and In–Ga–Zn oxides read 0.45 to 0.75, and no oxide of Hf or Zr could be checked. Other temperatures are nearly unchecked, and the cold values can be much lower still, as Si₃N₄'s was at 100 K.", "cautions": ["Some of these results are doubtful; see the notes after them."], "at_300_k_w_per_m_k": 1.1, "along_x_y_and_z_at_300_k_w_per_m_k": [1.05, 1.13, 1.14], "by_temperature_w_per_m_k": {"100 K": 0.47, "150 K": 0.705, "200 K": 0.881, "250 K": 1.01, "300 K": 1.1, "400 K": 1.22, "500 K": 1.29, "600 K": 1.33}, "notes_on_the_results": {"cautions": ["In this cell, some interpolated modes away from Γ are imaginary, and are left out."]}}, "dielectric_response": {"method": "Perturbation theory in r²SCAN+rVV10 by our DFT code, on a shifted 2×2×2 mesh, with the ions' part from the harmonic modes at Γ. One soft mode can dominate that part in a cell.", "known_error": "These weren't themselves checked against measurements. In 356 oxide cells both constants were a median 2% above those of a method in VASP, whose static constant erred by about 25% against measured oxides. That one was 1.6 to 1.8 times too high for five of nine films with much La or Zr, and only 0.4 to 0.6 of the four highest measured constants, those of Nb₂O₅, SrTa₂O₆, LaLuO₃ and a bismuth borate.", "electronic_dielectric_constant": 4.67, "static_dielectric_constant": 26.1, "mean_born_charges_e": {"Al": 3.26, "La": 4.48, "O": -2.43, "Ti": 4.84}}, "run_times": ["r²SCAN+rVV10 relaxation, perturbation theory with a field and Allen–Feldman sums in our DFT code (99 atoms): 606 s on 16 vCPUs (AMD EPYC)."]}